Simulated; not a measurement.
{"formula": "Li2In2Te3S", "space_group": "C2", "property": "Bader charges", "method": {"name": "r²SCAN+rVV10, with Bader's analysis of the density", "program": "our DFT code", "known_error": "In our tests on over 100 crystals, our DFT code's and VASP's mean charges of an element differed by 0.01 e in the median, and by about 0.3 e at most, in perchlorates, where our DFT code's match a calculation with all the electrons."}, "notes": ["A Bader charge is not an oxidation state: in a salt it's usually smaller, and in an alloy it also counts how the atoms share the space.", "Our own script averages the atoms' charges, and gives any maximum of the density on a bond between two like atoms of a non-metal or metalloid to those atoms.", "The values leave out spin–orbit coupling.", "The remaining notes are on the crystal's structure and ground state.", "The gap in r²SCAN+rVV10 is typically 20 to 30% too narrow, by our tests.", "With spin–orbit coupling a gap in r²SCAN+rVV10 is usually too narrow, so it needn't be nearer the real one than the gap without."], "structure": {"cell": {"a": 13.551, "b": 6.333, "c": 6.185, "beta": 116.08}, "sites": [["Li", "4c", 0.1083, 0, 0.8262], ["In", "4c", 0.1224, 0.4573, 0.3849], ["Te", "2a", 0, 0.7245, 0], ["Te", "4c", 0.2495, 0.7175, 0.7707], ["S", "2b", 0, 0.2335, 0.5]], "relaxed_in": "r²SCAN+rVV10", "starting_structure": "a calculated one from the Open Quantum Materials Database"}, "values": {"mean_charges_e": {"Li": 0.88, "In": 0.97, "Te": -0.84, "S": -1.17}, "mean_basin_volumes_Å3": {"Li": 4.0, "In": 23.1, "Te": 49.1, "S": 37.2}}, "ground_state": {"method": "r²SCAN+rVV10", "program": "our DFT code", "energy_above_hull_meV_per_atom": 12, "magnetic_order": "none"}, "run_times": {"this_property": ["Our DFT code, r²SCAN+rVV10 single point with Bader charges (8 atoms, 180 k-points): 57 s on 4 vCPUs (Intel Xeon)."]}}